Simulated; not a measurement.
{"formula": "MgPdGa2", "space_group": "Cmcm", "property": "optical response and colour of a metal", "method": {"name": "r²SCAN", "program": "dft", "known_error": "In our tests on 21 metals, its reflectance near 633 nm missed the measured one by 4 percentage points in the median, but by 19 to 28 in copper, TiN and AuAl₂, and in an earlier test by 38 in VN."}, "notes": ["The spectrum is that of independent particles, without local fields or spin–orbit coupling. The free electrons' damping isn't calculated, but taken as 0.1 eV. The transitions between bands are smeared by 0.1 eV, and their lifetimes, which would smooth peaks and dips, are left out.", "A reflectance is a flat surface's at normal incidence, and the colour is that of its mirror reflection in daylight. They and ε are means over polarisations. The film is free-standing and has that mean ε, and the sunlight is AM1.5G. The sphere is far smaller than the wavelength, and a value for a range is a mean over photon energy. The dip is the lowest clear local minimum from 390 to 750 nm, and its place is only rough.", "The lowest plasmon is taken as the first energy at which ε₁ rises through zero with an ε₂ under 2, or under 5 if that zero is sharp. The strongest peak of energy loss can lie far higher. Over 8 eV ε₁ often grazes zero, so the plasmon can be many eV wide, and another zero could have counted. Its energy hasn't been tested against measurement."], "values": {"unscreened_plasma_energy_of_free_electrons_eV": 6.26, "least_unscreened_plasma_energy_over_polarisations_eV": 5.13, "polarisation_of_plasmon_and_onset": "along a", "lowest_plasmon_eV": 14.72, "interband_onset_eV": null, "reflectance_percent": {"450 nm": 57, "550 nm": 56, "633 nm": 67, "650 nm": 69}, "permittivity_at_633_nm": {"ε1": -10, "ε2": 14}, "dip_in_reflectance": {"wavelength_nm": 520, "reflectance_percent": 55}, "interband_ε2": {"0.5 eV": 81, "0.75 eV": 49, "1 eV": 33, "1.25 eV": 26, "1.5 eV": 21, "2 eV": 13, "3 eV": 15, "5 eV": 5.2}, "plasmonic_quality_−ε1/ε2_at_633_nm": 0.72, "colour_CIELAB": {"L*": 81, "a*": 6, "b*": 2, "C*": 6}, "sunlight_absorbed_by_an_opaque_piece_percent": 30, "daylight_through_a_10_nm_film_percent": 28, "width_of_hyperbolic_range_eV": 0.0, "absorption_of_a_small_sphere_in_water_um2_per_um3": {"400 to 700 nm": 17, "700 to 1350 nm": 3.7}, "mean_interband_ε2_from_800_to_2500_nm": 38}, "structure": {"cell": {"a": 4.035, "b": 9.226, "c": 7.269}, "sites": [["Mg", "4c", 0, 0.0728, 0.25], ["Pd", "4c", 0, 0.7853, 0.25], ["Ga", "8f", 0, 0.3631, 0.0521]], "relaxed_in": "r²SCAN", "starting_structure": "a guess, made by putting other elements into a known structure and scaling its cell"}, "ground_state": {"method": "r²SCAN", "program": "dft", "energy_above_hull_meV_per_atom": 0, "magnetic_order": "none"}, "notes_on_the_results": {"notes": ["The free electrons' plasma energy is 6.26 eV (6.9 along a, 5.1 along b and 6.6 along c). The plasmon is given for light polarised along a, where the crystal conducts best. With the transitions between bands, the lowest plasmon lies at 14.72 eV, where that polarisation's ε₁ rises through zero and ε₂, with the free electrons' part, is 0.70.", "Up to 8 eV, the mean ε₂ of the transitions between bands has a local peak of 16 at 2.6 eV. For light polarised along a, the ε₂ of the transitions between bands is already over 1 at 0.3 eV, the lowest energy that is looked at, so no onset is given. A clear window, in which it stays under 1 just above the plasmon, is looked for only where the plasmon lies under 5 eV.", "At 633 nm, by axis, ε is −10 + 10i along a, −5.0 + 20i along b and −15 + 12i along c. Depending on the polarisation, it reflects 68% along a, 59% along b and 75% along c, a contrast of 16 points.", "The absorption of a small sphere of it in water has no strong, clear peak between 0.5 and 5 eV, but rises to 100 μm² per μm³ by 5 eV. The sphere's plasmon needs ε₁ near −3.5 and a small ε₂."]}, "run_times": {"this_property": ["r²SCAN single point with independent-particle optics (8 atoms, 480 k-points, 51 empty bands, k·p interpolation between the k-points): 39 min on 4 vCPUs (AMD EPYC)."]}}